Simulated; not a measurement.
{"formula": "BaAuP", "space_group": "Cmcm", "property": "orbital make-up of the electronic states", "method": {"name": "r²SCAN+rVV10, with Löwdin's projections of the states", "program": "our DFT code", "known_error": "In our tests on 61 crystals, our DFT code and VASP agreed within 0.05 eV on a centre and 1 point on a share nine times in ten, but another choice of orbitals often changes a share by 10 to 60% of itself, and typically moves a centre by 0.1 eV, or by 0.3 for an early metal's d and 0.7 for a metal's p."}, "notes": ["Our DFT code projects the states on free atoms' orbitals, made orthogonal by Löwdin's method, and our own script averages over energy, so counts and shares are approximate.", "A shell's centre is the mean energy of the middle 80% of its filled states, over all its element's atoms, and its marks are the means around their 10% and 90% points. Its count includes its share of the bonds, so a formally empty shell has one too.", "Energies are from the Fermi level, and states are counted down to −12 eV, or −17 for Ba 5p and P 3p. A shell may have gaps between its marks, so its centre is a mean and needn't be a level. Weight in a distant band can pull a mark far out, and the centre too.", "Densities of states are of both spins, and are converged to about 5%, except beside narrow peaks and in dips. Those at the Fermi level are averaged over about 0.1 eV, so beside a steep edge they take in its tail.", "The rest of the states lies in shells that aren't named, such as most elements' outer s, or in no orbital, as between the atoms. Most metals' empty p shells aren't projected on, so their neighbours' counts and shares take in part of that weight.", "The empty d shell of Ba is projected on for the shares, and not for the counts.", "The d shell of Ba is wide enough to take in part of the neighbours' states, so its weight at the Fermi level can be too high.", "These states are calculated without spin–orbit coupling, which would split Au 5d and Ba 5p."], "caution": "The crystal's structure or ground state is in some doubt; see the notes after the results.", "values": {"filled_shells": {"Ba 5p": {"electrons_per_atom": 6.0, "centre_eV": -13.87, "lower_mark_eV": -14.2, "upper_mark_eV": -13.2}, "Au 5d": {"electrons_per_atom": 9.7, "centre_eV": -4.83, "lower_mark_eV": -5.9, "upper_mark_eV": -3.6}, "P 3p": {"electrons_per_atom": 4.5, "centre_eV": -2.63, "lower_mark_eV": -5.9, "upper_mark_eV": -1.0}}, "states_at_the_fermi_level_per_eV_per_atom": 0.009, "mean_states_per_eV_per_atom_in_ranges_from_the_fermi_level": {"−1.5 to 0 eV": 0.3, "−0.3 to 0 eV": 0.015, "0 to 0.3 eV": 0.024, "0 to 1.5 eV": 0.39}, "shares_at_the_fermi_level_percent": {"Ba 5d": 50, "P 3p": 38, "Au 5d": 5, "the rest": 8}, "states_at_the_fermi_level_per_eV_per_atom_of_its_element": {"Ba 5d": 0.013, "Au 5d": 0.001, "P 3p": 0.01}}, "structure": {"cell": {"a": 6.374, "b": 7.965, "c": 6.435}, "sites": [["Ba", "4c", 0, 0.3586, 0.25], ["Au", "4a", 0, 0, 0], ["P", "4c", 0, 0.7774, 0.25]], "relaxed_in": "r²SCAN+rVV10", "starting_structure": "a calculated one from the Alexandria database"}, "ground_state": {"method": "r²SCAN+rVV10", "program": "our DFT code", "energy_above_hull_meV_per_atom": 49, "magnetic_order": "none"}, "notes_on_the_results": {"notes": ["Within 1.5 eV of the Fermi level the density of states, per eV and atom and averaged over about 0.1 eV, is highest (0.85) at +1.40 eV. Within 1.5 eV of the Fermi level it is lowest (0.006) at −0.05 eV.", "The remaining notes are on the crystal's structure and ground state.", "The crystal's relaxation began in space group Cmc2_1 with 6 atoms in the primitive cell, and ended within 0.03 Å of the higher symmetry of space group Cmcm.", "The crystal lies 49 meV per atom above another structure of this formula, one from the Materials Project in space group P6_3/mmc.", "The ground state's bands, in r²SCAN+rVV10, touch or overlap only slightly, and that functional can close a real gap."]}, "run_times": {"this_property": ["Our DFT code, r²SCAN+rVV10 single point with density of states, 2 runs (6 atoms, 294 k-points, 1,690-point k-mesh for the density of states): 18 to 21 s each on 16 vCPUs (AMD EPYC).", "Of these, the runs added for the analysis of the shells (methods run: r²SCAN+rVV10) used 4.8 vCPU-minutes.", "Of these, the runs added for the analysis of the Fermi level (methods run: r²SCAN+rVV10) used 5.6 vCPU-minutes.", "A calculation may also rest on runs that weren't added for it."]}}